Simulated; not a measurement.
{"formula": "BaSn5", "space_group": "Immm", "property": "relaxed structure and formation energy", "method": {"name": "r²SCAN", "program": "dft", "known_error": "On alloys and other crystals with few anions or none in our tests, it missed measured formation enthalpies by 0.05 eV per atom and volumes by 1.5% on average. Its competing phases and elements may have used any of our builds. Put on one zero, their energies agreed within 0.13 meV per atom in nine of ten, but about one magnetic run in fifty ended in another state."}, "notes": ["A learned potential took the relaxation's first steps, and DFT finished it. No distortion of lower symmetry was looked for, except any that an order of spins or orbitals brings, so the crystal may be unstable against one.", "The values with spin–orbit coupling rest on a further run, with no atom moved. All the others leave it out.", "The hull is built from a list of measured and predicted phases of these elements, in the same method. Most of those were relaxed by a learned potential and then loosely by DFT, which in a few left the potential's cell as it was.", "The states at the Fermi level are averaged over about 0.1 eV.", "A label such as Sn1 counts that element's sites, in the structure's order.", "The formation energy is relative to bcc Ba and grey Sn.", "r²SCAN puts grey tin, the reference for Sn, about 0.1 eV per atom too far below white tin, the metal (against the real difference in Mehl et al., arXiv:2010.07168). So a metal's formation energy can be about 0.1 eV too high for each Sn atom, as our fit to measured intermetallics also finds, with a wide scatter. That changes its energy above the hull only where elemental Sn is a competing phase."], "structure": {"cell": {"a": 4.538, "b": 7.425, "c": 11.032}, "sites": [["Ba", "2a", 0, 0, 0], ["Sn", "2d", 0.5, 0, 0.5], ["Sn", "8l", 0, 0.1971, 0.3335]], "relaxed_in": "r²SCAN", "before_relaxation": {"source": "a calculated one from the Alexandria database", "space_group": "Immm", "cell": {"a": 4.627, "b": 7.432, "c": 10.94}, "sites": [["Ba", "2a", 0, 0, 0], ["Sn", "2d", 0.5, 0, 0.5], ["Sn", "8l", 0, 0.1997, 0.3344]]}}, "values": {"formation_energy_eV_per_atom": -0.287, "energy_above_hull_meV_per_atom": 61, "cohesive_energy_eV_per_atom": 3.34, "band_gap_eV": 0.0, "states_at_fermi_level_per_eV_per_atom": 0.41, "unenhanced_sommerfeld_coefficient_mJ_per_K2_per_mol_of_atoms": 0.96, "density_g_per_cm3": 6.53, "volume_Å3_per_atom": 30.98, "magnetic_order": "none", "formation_energy_with_spin_orbit_eV_per_atom": -0.288, "band_gap_with_spin_orbit_eV": 0.0, "states_at_fermi_level_with_spin_orbit_per_eV_per_atom": 0.41, "dimensions_of_bonding": 3, "is_polar": false, "nearest_neighbours_Å": {"Sn–Sn": 2.93, "Ba–Sn": 3.68}, "neighbours": {"Ba": "14 Sn (8 at 3.68, 2 at 3.71 and 4 at 3.96 Å)", "Sn1": "8 Sn at 3.27 Å and 2 Ba at 3.71 Å", "Sn2": "6 Sn (5 at 2.93 to 3.27 and 1 at 3.67 Å) and 3 Ba (2 at 3.68 and 1 at 3.96 Å)"}, "lowest_mixture_of_other_formulas": [{"formula": "BaSn2", "space_group": "P-3m1", "share_of_atoms": 0.5, "formation_energy_eV_per_atom": -0.696, "structure_is_from": "the Materials Project"}, {"formula": "Sn", "share_of_atoms": 0.5}], "energy_above_that_mixture_meV_per_atom": 61}, "measured": ["Measured on BaSn5 (P6/mmm): Sommerfeld coefficient 1.8 mJ/(K² mol of atoms) (roughly, down to 0.4 K, by relaxation calorimetry, on a single crystal).", "Measured on BaSn5 (P6/mmm): band gap 0 eV (a metal, no gap).", "Measured on BaSn5 (hP6-BaSn5 type, P6/mmm): band gap 0 eV (a metal, no gap)."], "notes_on_the_results": {"notes": ["Another structure of this formula, one built by analogy with a form of BaGe₅, in space group Imma, lies 13 meV per atom below the crystal. That structure has a formation energy of −0.300 eV per atom and 31.6 Å³ per atom, and is listed with 12 atoms in its primitive cell. On its own mesh of k-points, that structure's gap is zero in r²SCAN.", "Another structure of this formula, one from the Materials Project in space group P6/mmm, lies 7 meV per atom above the crystal.", "No moments survive from a start with parallel spins."]}, "run_times": {"relaxation_and_ground_state": ["The learned potential PET-MAD, first guess at the structure, which DFT may not use (6 atoms): 14 s on 4 vCPUs (AMD EPYC).", "r²SCAN single point, 4 runs (6 atoms): from 7 s (192 k-points, light settings) to 27 s (192 k-points, spin-polarised, light settings) on 4 vCPUs, summing to 57 s.", "r²SCAN relaxation, 2 runs (6 atoms, 5 steps): 8 s (540 k-points) and 9 s (256 k-points) on 16 vCPUs.", "r²SCAN single point with band energies (6 atoms, 288 k-points, bands at 193 k-points): 9 s on 16 vCPUs (AMD EPYC).", "r²SCAN single point with density of states (6 atoms, 128 k-points, 1,024-point k-mesh for the density of states): 23 s on 4 vCPUs (Intel Xeon).", "r²SCAN+SOC single point with density of states (6 atoms, 128 k-points, 1,024-point k-mesh for the density of states): 20 s on 16 vCPUs (AMD EPYC).", "Together these used 19 vCPU-minutes."]}}